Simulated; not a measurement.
{"formula": "YNbC2", "space_group": "R-3m", "property": "band gap", "method": {"name": "HSE06, without phonons or spin–orbit coupling", "program": "dft", "known_error": "In our tests HSE06 closed several narrow gaps, of up to 0.3 eV, and an optical one of 0.75 eV. A zero can also be false where the real crystal has a lower symmetry."}, "structure": {"cell": {"a": 3.308, "c": 16.778}, "sites": [["Y", "3a", 0, 0, 0], ["Nb", "3b", 0, 0, 0.5], ["C", "6c", 0, 0, 0.2394]], "relaxed_in": "r²SCAN", "starting_structure": "a calculated one from the Alexandria database"}, "values": {"band_gap_eV": 0.0}, "ground_state": {"method": "r²SCAN", "program": "dft", "energy_above_hull_meV_per_atom": 19, "band_gap_eV": 0.0, "magnetic_order": "none"}, "run_times": {"this_property": ["HSE06 single point with band energies (4 atoms, 256 k-points, bands at 3 k-points): 8 s on 16 vCPUs (AMD EPYC)."]}}